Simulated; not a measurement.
{"formula": "Na5Hf2F13", "space_group": "C2/m", "property": "point defect", "of": {"defect": "Nb on Hf's site"}, "method": {"name": "HSE06 supercell at one k-point, with the atoms held where r²SCAN left them after a search in PBEsol, and corrected for its size", "program": "VASP 6.6.1, with our DFT code for the band gap and the permittivities, and pydefect 0.10.1 for the correction"}, "notes": ["Charges from +1 to −1 were calculated, in a supercell of 60 atoms whose images lie 9.9 Å apart. There, at one mean-value k-point, away from Γ, VASP relaxed twelve defect structures with PBEsol, and then, with r²SCAN, the best at each charge that the defect held. A relaxation stops, often at its first step in the second functional, once it is predicted to gain under 4 meV more in the first or 8 meV in the second, and that gain is counted. One that runs out of steps may have up to 50 meV left. The size correction (after Kumagai and Oba) uses a static permittivity of 5.8 to 6.8 by axis.", "Where Nb has a partly filled d or f shell, its levels are less sure, since its structures and spins come from semilocal functionals, and a hybrid too can misplace such a shell.", "Each charge's spin was chosen at a k-point that splits degenerate levels, and in PBEsol unless another came close there, so a higher one may be the true one. Only the nearest neighbours are listed, so longer bonds may be left out.", "The remaining notes are on the crystal's structure and ground state.", "The gap of a halide in r²SCAN is typically 25 to 35% too narrow, by our tests."], "caution": "Some of these results are doubtful; see the notes after them.", "structure": {"cell": {"a": 11.526, "b": 5.476, "c": 8.376, "beta": 97.25}, "sites": [["Na", "2a", 0, 0, 0], ["Na", "4i", 0.164, 0, 0.4278], ["Na", "4i", 0.2777, 0, 0.8456], ["Hf", "4i", 0.4268, 0, 0.2558], ["F", "2d", 0, 0.5, 0.5], ["F", "8j", 0.0619, 0.2618, 0.2498], ["F", "8j", 0.1337, 0.2741, 0.9303], ["F", "8j", 0.1814, 0.2624, 0.6429]], "relaxed_in": "r²SCAN", "starting_structure": "a measured one from the Crystallography Open Database"}, "values": {"host_band_gap_eV": 9.02, "stable_charges": [1, 0, -1], "transition_levels": [{"charges": "+1/0", "above_valence_band_eV": 5.01, "below_conduction_band_eV": 4.01}, {"charges": "0/-1", "above_valence_band_eV": 6.86, "below_conduction_band_eV": 2.16}]}, "ground_state": {"method": "r²SCAN", "program": "our DFT code", "energy_above_hull_meV_per_atom": 0, "magnetic_order": "none"}, "notes_on_the_results": {"notes": ["VASP then ran HSE06 on three of the defect's structures and on the perfect cell, with the atoms held. Those are the states that were stable in r²SCAN or might become so, with any other spin that lay lowest in PBEsol but that neither of the two could hold, and the hybrid hasn't tested any other charge. The valence-band top is the perfect cell's highest level, moved by r²SCAN's step from its k-point to the true top, and the gap of 9.0 eV is HSE06's by our DFT code. These values leave out spin–orbit coupling, which hardly changes the ground state's gap.", "As the Fermi level rises through the gap, the defect's charge goes from +1 to 0, then −1. (+1/0) lies 5.01 eV above the valence-band top and 4.01 eV below the conduction-band bottom. (0/−1) lies 6.86 eV above the valence-band top and 2.16 eV below the conduction-band bottom.", "Counting from the valence-band top, the study from r²SCAN's energies, in the same gap, has (+1/0) at 5.16 eV; (0/−1) at 6.84 eV.", "At a charge of +1, it has 7 F at 1.96 to 2.05 Å, where Hf had 7 F at 2.04 to 2.11 Å. At a charge of 0, with one unpaired electron and 94% of the atoms' spin on one Nb, it has 7 F at 2.04 to 2.10 Å, where Hf had 7 F at 2.04 to 2.11 Å. At a charge of −1, with two unpaired electrons and 95% of the atoms' spin on one Nb, it has 7 F at 2.15 to 2.17 Å, where Hf had 7 F at 2.04 to 2.11 Å.", "HSE06 often makes so wide a gap too narrow, by a few tenths of an eV or, in the widest, by over 2 eV, so levels may lie further from one edge or both than is given, and one just inside the true gap may be missed."], "on_the_method": {"known_error": "Twenty donors' levels were 0.13 eV from measured ones on average, but the eight deeper than 0.1 eV were 0.3 off and the worst 1.2."}}, "run_times": {"this_property": ["Our DFT code, r²SCAN single point (20 atoms, 36 k-points): 10 s on 4 vCPUs (Intel Xeon).", "Our DFT code, HSE06 single point with band energies (20 atoms, 30 k-points, bands at 2 k-points): 86 s on 16 vCPUs (Intel Xeon).", "Our DFT code, r²SCAN single point with band energies (20 atoms, 72 k-points, bands at 4 k-points): 13 s on 4 vCPUs (Intel Xeon).", "Our DFT code, r²SCAN DFPT Γ-point phonons, permittivity and Born charges with their ground state (20 atoms, 36 k-points, further k-points of its own for the field's response): 45 s on 16 vCPUs (Intel Xeon).", "pydefect, finite-size charge corrections, 13 runs: 1 to 3 s each on 4 vCPUs (AMD EPYC), summing to 25 s.", "Its runs, timed or not, include those on the perfect crystal, and the semilocal search for the defect's structures."]}}